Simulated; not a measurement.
{"material": "P-6m2 WC(10-11) on Fddd TiSi₂(111)", "family": "joints between two conductors", "design": {"substrate": "TiSi2", "film": "WC", "fit": 1}, "method": "One abrupt interface between two stoichiometric slabs in vacuum, at 0 K, with the film strained to the substrate. Indices are on the axes of each space group's standard setting. Each crystal was relaxed beforehand in r²SCAN+rVV10 in VASP. The learned potential PET-MAD ranked its faces and endings, and with D3 chose the arrangement, and but for magnetic metals and some other magnets set the film's thinning and inner displacements and each slab's far face, which DFT holds as they are. r²SCAN+rVV10 in our DFT code (PAW, 480 eV, dipole correction) relaxed up to 6 Å on each side of the interface, and the same atoms of each slab alone, for up to three pairs of endings. The values are those of the pair with the highest work of separation less the cost of its two cuts, which is the potential's less what the bare slabs gain in DFT.", "check_against_measurements": {"summary": "The works were compared with published values for 30 pairs. The 6 pairs of solid elements, whose values rest on estimated surface energies, were 0.27 J/m² off (root mean square), but the 24 of a metal on a carbide, nitride or boride, mostly measured as liquid drops and then raised by 28% (the median by which the solid metals' calculated surface energies exceed their liquids' measured surface tensions), were 1.3 J/m² too high on average, and their differences hardly beat predicting none (1.15 against 1.26 J/m²). The work functions of 41 faces, nearly all of elements, were 0.31 eV off, and 0.11 eV too low on average. Works between other compounds, and the distance, are unchecked. About a fifth of the library was added after this comparison: most of its magnets, ordered alloys and semimetals, every crystal of over 24 atoms, and those with Pr, Nd or a noble gas.", "properties": {"work of separation": {"bar": "missed, with an error in a change of 1.18 J/m², against a bar of 0.45 and 1.44 for predicting no change", "least_change_taken_as_resolved": "1.45 J/m²"}, "contact potential": {"bar": "missed, with an error in a change of 0.41 eV, against a bar of 0.30 and 0.82 for predicting no change", "least_change_taken_as_resolved": "0.45 eV"}}}, "warnings": ["Nothing tests how far the two crystals would react in time, or whether this interface could be grown. Other faces, endings or oxygen contents can give very different values."], "caution": "Some of these results are doubtful; see the notes after them.", "substrate": {"formula": "TiSi2", "space_group": "Fddd", "lattice_lengths_A": [4.777, 8.226, 8.508], "face": "(111)", "cells_in_the_ending": 1, "outer_planes_before_relaxing": "Si, Si at 0.9 Å, Ti at 1.3 Å, Ti at 2.2 Å (the cut goes through a plane of Si₂, and leaves it partly filled, with Si)", "on_the_relaxed_bare_face": "each element's outermost atom lies at a depth of 0.0 Å for Si and 1.0 Å for Ti", "bare_work_function_eV": 4.59}, "film": {"formula": "WC", "space_group": "P-6m2", "lattice_lengths_A": [2.905, 2.905, 2.833], "face": "(10-11)", "cells_in_the_ending": 1, "outer_planes_before_relaxing": "W, C at 0.3 Å, W at 1.9 Å, C at 2.2 Å", "on_the_relaxed_bare_face": "each element's outermost atom lies at a depth of 0.0 Å for W and 0.2 Å for C", "note": "The lattice lengths are the unstrained crystal's, and the bare levels the strained film's.", "bare_work_function_eV": 4.21}, "fit": "4 cells of WC(10-11) on 2 of TiSi₂(111), with [1-210] along [01-1], in 45.0 Å² and 104 atoms; the film is strained by +2.6% and −0.4% in the plane and −0.5% along its normal", "values": {"work_of_separation_J_per_m2": 3.78, "shortest_distance_across_A": 1.94, "contact_potential_eV": -0.38}, "standard_errors": {}, "definitions": {"work_of_separation_J_per_m2": "The energy to part the interface into two relaxed slabs, with the film still strained.", "shortest_distance_across_A": "The shortest distance between an atom of the substrate and one of the film.", "contact_potential_eV": "The film's work function less the substrate's, on the bare faces that join."}, "search": ["the learned potential PET-MAD, with D3's dispersion, relaxed 32 placings, and has a work of separation of 4.36 J/m² for this one", "TiSi₂ ends, before relaxing and in one cell of its face, in Si, Si at 0.9 Å, Ti at 1.3 Å, Ti at 2.2 Å (the cut goes through a plane of Si₂, and leaves it partly filled, with Si)", "WC ends, before relaxing and in one cell of its face, in W, C at 0.3 Å, W at 1.9 Å, C at 2.2 Å"], "other_endings": [], "bonding": "shortest distance across 1.94 Å (C–Si, the film's atom first); contacts within 1.17 times their covalent radii and 0.7 Å of both atoms' shortest: C–Si 8.9 per nm² at 1.94–2.01 Å, W–Si 13.3 per nm² at 2.51–2.62 Å, W–Ti 4.4 per nm² at 2.69–2.71 Å", "structure": {"cell_A": [[-3.557, 4.729, 0.0], [-5.956, -4.729, 0.0], [0.0, 0.0, 40.32]], "symbols": "Si Si Ti Ti Si Si Si Si Ti Ti Si Si Si Si Ti Ti Si Si Si Si Ti Ti Si Si Si Si Ti Ti Si Si Si Si Ti Ti Si Si Si Si Ti Ti Si Si Si Si Ti Ti Si Si C W C W C W C W C W C W C W C W C W C W C W C W C W C W C W C W C W C W C W C W C W C W C W C W C W C W C W C W", "substrate_atoms": 48, "positions_from_the_learned_potential_A": [[-2.36, -0.76, 6.7], [-5.82, -2.7, 7.28], [-3.5, 4.31, 7.62], [-2.32, 1.54, 8.43], [-7.03, -0.97, 9.04], [-5.87, -3.79, 9.77], [-3.54, 3.17, 10.04], [-2.38, 0.41, 11.01], [-7.08, -2.15, 11.32], [-3.52, 4.51, 12.23], [-3.49, 1.99, 12.55], [-7.07, -0.83, 13.48], [-1.18, 1.4, 13.76], [-3.56, 3.32, 14.69], [-3.54, 0.79, 15.02], [-7.12, -2.01, 15.92], [-1.12, 0.18, 16.25], [-3.52, 2.13, 17.18], [-8.34, -0.41, 17.45], [-1.25, 1.55, 18.25], [-5.99, -0.95, 18.78], [-3.61, 0.98, 19.54], [-8.25, -1.63, 20.39], [-1.11, 0.87, 20.59], [-7.12, -0.76, 6.7], [-4.62, 2.03, 7.28], [-4.69, -0.42, 7.62], [-7.08, 1.54, 8.43], [-2.27, -0.97, 9.04], [-4.67, 0.94, 9.77], [-4.74, -1.56, 10.04], [-7.14, 0.41, 11.01], [-5.88, 2.58, 11.32], [-4.71, -0.22, 12.23], [-4.69, -2.74, 12.55], [-2.32, -0.83, 13.48], [-5.94, 1.4, 13.76], [-4.76, -1.41, 14.69], [-8.29, 0.79, 15.02], [-5.92, 2.72, 15.92], [-5.87, 0.17, 16.21], [-4.72, -2.58, 17.2], [-3.55, -0.41, 17.49], [-5.97, 1.52, 18.21], [-4.67, 3.74, 18.84], [-4.76, -3.74, 19.53], [-4.21, -1.28, 20.49], [-6.05, 1.7, 20.56], [-4.61, -2.66, 33.62], [-4.29, -0.53, 33.33], [-2.97, -1.37, 31.79], [-4.68, -2.72, 31.5], [-5.16, -1.21, 29.91], [-3.0, -1.4, 29.6], [-3.49, 0.11, 28.04], [-5.2, -1.25, 27.72], [-3.91, -2.12, 26.16], [-3.52, 0.07, 25.84], [-6.1, -1.98, 24.27], [-3.93, -2.17, 23.97], [-4.41, -0.7, 22.41], [-4.01, 1.62, 22.09], [-4.3, 3.25, 33.62], [-6.38, -4.08, 33.33], [-8.62, -0.19, 31.79], [-4.37, 3.19, 31.5], [-1.29, -0.03, 29.91], [-8.65, -0.21, 29.6], [-5.58, -3.44, 28.04], [-1.33, -0.07, 27.72], [-3.6, 3.79, 26.16], [-5.61, -3.48, 25.85], [-2.24, -0.79, 24.28], [-3.63, 3.78, 23.96], [-0.57, 0.55, 22.47], [-6.11, -2.03, 22.05], [-6.39, -0.3, 33.62], [-6.07, 1.84, 33.33], [-4.75, 1.0, 31.79], [-6.45, -0.35, 31.5], [-6.94, 1.15, 29.91], [-4.78, 0.97, 29.6], [-5.27, 2.47, 28.04], [-6.98, 1.11, 27.72], [-5.69, 0.24, 26.15], [-5.3, 2.43, 25.84], [-7.88, 0.39, 24.31], [-5.7, 0.2, 23.95], [-6.17, 1.7, 22.5], [-2.27, -0.8, 22.06], [-2.52, 0.88, 33.62], [-8.16, -1.71, 33.33], [-6.84, -2.55, 31.79], [-2.59, 0.83, 31.5], [-3.07, 2.33, 29.91], [-6.87, -2.58, 29.6], [-7.36, -1.08, 28.04], [-3.11, 2.29, 27.72], [-1.82, 1.43, 26.15], [-7.39, -1.11, 25.84], [-4.01, 1.56, 24.3], [-1.86, 1.41, 23.96], [-2.34, 2.96, 22.42], [-7.86, 0.36, 22.09]], "relaxed_positions_A": [[-2.36, -0.76, 6.7], [-5.82, -2.7, 7.28], [-3.5, 4.31, 7.62], [-2.32, 1.54, 8.43], [-7.03, -0.97, 9.04], [-5.87, -3.79, 9.77], [-3.54, 3.17, 10.04], [-2.38, 0.41, 11.01], [-7.08, -2.15, 11.32], [-3.52, 4.51, 12.23], [-3.49, 1.99, 12.55], [-7.07, -0.83, 13.48], [-1.18, 1.4, 13.76], [-3.56, 3.32, 14.69], [-3.54, 0.79, 15.02], [-7.14, -2.01, 15.94], [-1.15, 0.19, 16.26], [-3.53, 2.15, 17.21], [-8.35, -0.42, 17.5], [-1.24, 1.53, 18.3], [-6.02, -0.94, 18.87], [-3.6, 0.96, 19.56], [-8.32, -1.6, 20.45], [-1.09, 0.87, 20.66], [-7.12, -0.76, 6.7], [-4.62, 2.03, 7.28], [-4.69, -0.42, 7.62], [-7.08, 1.54, 8.43], [-2.27, -0.97, 9.04], [-4.67, 0.94, 9.77], [-4.74, -1.56, 10.04], [-7.14, 0.41, 11.01], [-5.88, 2.58, 11.32], [-4.71, -0.22, 12.23], [-4.69, -2.74, 12.55], [-2.32, -0.83, 13.48], [-5.94, 1.4, 13.76], [-4.76, -1.41, 14.69], [-8.29, 0.79, 15.02], [-5.93, 2.72, 15.93], [-5.9, 0.17, 16.23], [-4.74, -2.56, 17.22], [-3.55, -0.43, 17.52], [-6.0, 1.52, 18.21], [-4.73, 3.72, 18.93], [-4.77, -3.74, 19.57], [-4.16, -1.28, 20.54], [-6.0, 1.61, 20.58], [-4.54, -2.66, 33.64], [-4.22, -0.53, 33.36], [-2.91, -1.37, 31.82], [-4.61, -2.72, 31.52], [-5.09, -1.22, 29.93], [-2.94, -1.4, 29.62], [-3.43, 0.1, 28.06], [-5.13, -1.26, 27.74], [-3.84, -2.12, 26.19], [-3.46, 0.06, 25.88], [-6.04, -1.98, 24.31], [-3.88, -2.17, 24.0], [-4.36, -0.71, 22.45], [-3.97, 1.62, 22.15], [-4.23, 3.25, 33.64], [-6.31, -4.08, 33.36], [-8.55, -0.19, 31.82], [-4.3, 3.19, 31.52], [-1.23, -0.03, 29.93], [-8.58, -0.21, 29.62], [-5.51, -3.44, 28.06], [-1.27, -0.07, 27.74], [-3.53, 3.8, 26.18], [-5.55, -3.48, 25.88], [-2.17, -0.79, 24.32], [-3.58, 3.78, 24.0], [-0.52, 0.55, 22.5], [-6.06, -2.05, 22.12], [-6.32, -0.3, 33.64], [-6.0, 1.83, 33.36], [-4.68, 0.99, 31.82], [-6.39, -0.36, 31.52], [-6.87, 1.15, 29.93], [-4.71, 0.97, 29.62], [-5.2, 2.47, 28.06], [-6.91, 1.11, 27.74], [-5.62, 0.24, 26.17], [-5.24, 2.43, 25.88], [-7.83, 0.39, 24.33], [-5.64, 0.19, 23.98], [-6.1, 1.7, 22.51], [-2.23, -0.81, 22.14], [-2.45, 0.88, 33.64], [-8.09, -1.71, 33.36], [-6.77, -2.55, 31.82], [-2.52, 0.83, 31.52], [-3.01, 2.33, 29.93], [-6.8, -2.58, 29.62], [-7.29, -1.08, 28.06], [-3.04, 2.29, 27.74], [-1.76, 1.43, 26.18], [-7.33, -1.11, 25.88], [-3.95, 1.56, 24.32], [-1.8, 1.4, 24.0], [-2.28, 2.95, 22.45], [-7.8, 0.33, 22.15]], "largest_force_eV_per_A": 0.059}, "notes_on_the_results": {"warnings": ["The joined cell has rearranged, moving an atom of Si in TiSi₂ by 1.4 Å, and another search could end elsewhere."]}, "run_times": ["structure search with the learned potential PET-MAD and D3 (104 atoms): 165 s on 16 vCPUs (AMD EPYC).", "r²SCAN+rVV10 relaxation of a slab in our DFT code, 3 runs (48 to 104 atoms): 30 to 122 s each on 16 vCPUs (AMD EPYC).", "r²SCAN+rVV10 single point of a slab in our DFT code, 3 runs (48 to 104 atoms): 25 to 111 s each on 16 vCPUs (AMD EPYC)."]}